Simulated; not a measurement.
{"formula": "C4H7NO5", "space_group": "P2_12_12_1", "property": "spin–orbit splittings at the band edges", "method": {"name": "r²SCAN with spin–orbit coupling", "program": "dft", "known_error": "In our tests on 11 semiconductors with no atom heavier than tellurium, r²SCAN's split-off energies were typically 5% under the measured ones (in Carrier and Wei, arXiv:cond-mat/0403409), while its gaps are usually too narrow, and its spin splittings have had only one test against measurement (Sakano et al., arXiv:1205.3005)."}, "notes": ["The bands, and so the gap, were made self-consistent with spin–orbit coupling, with no atom moved.", "The remaining notes are on the crystal's structure and ground state.", "In a crystal of molecules, the gap in r²SCAN+rVV10 was typically 35 to 45% narrower than by G₀W₀ in our tests."], "structure": {"cell": {"a": 5.884, "b": 7.881, "c": 11.703}, "sites": [["C", "4a", 0.004, 0.0696, 0.0663], ["C", "4a", 0.0115, 0.9185, 0.1481], ["C", "4a", 0.2189, 0.5667, 0.4992], ["C", "4a", 0.2211, 0.9299, 0.2237], ["H", "4a", 0.0434, 0.943, 0.5295], ["H", "4a", 0.0098, 0.1866, 0.1167], ["H", "4a", 0.0024, 0.2041, 0.7737], ["H", "4a", 0.0764, 0.1839, 0.3697], ["H", "4a", 0.1338, 0.4301, 0.2938], ["H", "4a", 0.1577, 0.0092, 0.9195], ["H", "4a", 0.1723, 0.3005, 0.6696], ["O", "4a", -0.0032, 0.2682, 0.4162], ["O", "4a", 0.1066, 0.441, 0.9301], ["O", "4a", 0.1908, 0.0709, 0.9909], ["O", "4a", 0.2283, 0.5702, 0.6034], ["O", "4a", 0.2471, 0.9414, 0.7845], ["N", "4a", 0.1419, 0.2022, 0.7231]], "relaxed_in": "r²SCAN+rVV10", "starting_structure": "a measured one from the Crystallography Open Database"}, "values": {"r²SCAN_gap_without_the_coupling_eV": 4.87, "r²SCAN_gap_with_the_coupling_eV": 4.87, "valence_top_at": "Γ", "conduction_bottom_at": "Γ", "valence_spin_splitting_meV": 0, "valence_spin_splitting_coefficient_α_eV_Å": "under 0.05", "conduction_spin_splitting_meV": 0, "conduction_spin_splitting_coefficient_α_eV_Å": "under 0.05"}, "ground_state": {"method": "r²SCAN+rVV10", "program": "dft", "energy_above_hull_meV_per_atom": 144, "magnetic_order": "none"}, "notes_on_the_results": {"notes": ["Without the coupling, neither edge is a threefold level that lies clear of the other bands, so no split-off energy is given.", "Spins at the valence edge: the band's two branches lie within 1 meV of each other. Near Γ they have no splitting that is linear in k, or one with a coefficient under 0.05 eV Å.", "Spins at the conduction edge: the band's two branches lie within 1 meV of each other. Near Γ they have no splitting that is linear in k, or one with a coefficient under 0.05 eV Å.", "The remaining notes are on the crystal's structure and ground state.", "Its volume ends 5% smaller than in the measured structure from which it began. The calculation leaves out thermal and zero-point expansion."]}, "run_times": {"this_property": ["r²SCAN single point (68 atoms, 16 k-points): 28 s on 4 vCPUs (Intel Xeon).", "r²SCAN single point (68 atoms, 80 k-points): 48 s on 16 vCPUs (Intel Xeon).", "r²SCAN single point with band energies, 2 runs (68 atoms, 16 k-points): 19 s (bands at 4 k-points) and 45 s (bands at 58 k-points) on 16 vCPUs (Intel Xeon).", "r²SCAN+SOC single point with band energies (68 atoms, 16 k-points, with a search for the band edges over many further k-points): 5.4 min on 16 vCPUs (Intel Xeon).", "Together these used 2.0 vCPU-hours."]}}